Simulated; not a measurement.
{"formula": "CaCuP", "space_group": "P6_3/mmc", "property": "point defect", "of": {"defect": "Li on Ca's site"}, "method": {"name": "r²SCAN supercell at one k-point, searched from several starting structures in PBEsol, corrected for its size, and set against HSE06's band edges", "program": "VASP 6.6.1, with our DFT code for the band edges and the permittivity, and pydefect 0.10.1 for the correction", "known_error": "Twenty-four acceptors' levels were 0.26 eV from measured ones on average, and mostly too deep; formation energies were 0.5 eV off for Schottky and Frenkel pairs, nearly all in halides, and a like calculation of neutral oxygen vacancies was 0.8 eV off; those tests had no host whose gap r²SCAN closes."}, "notes": ["Charges from +1 to −1 were calculated, in a supercell of 48 atoms whose images lie 10.5 Å apart. There, at one mean-value k-point, away from Γ, VASP relaxed six defect structures with PBEsol, and then, with r²SCAN, the best at each charge that the defect held. A relaxation stops, often at its first step in the second functional, once it is predicted to gain under 4 meV more in the first or 8 meV in the second, and that gain is counted. One that runs out of steps may have up to 50 meV left. The size correction (after Kumagai and Oba) uses a static permittivity of 16.1 to 19.3 by axis, from our DFT code's perturbation theory with r²SCAN. That functional gives this crystal next to no gap, so the permittivity is a rough one, from a coarse k-mesh that avoids the points of high symmetry, and with the response to a field in HSE06."], "caution": "Some of these results are doubtful; see the notes after them.", "values": {"host_band_gap_eV": 0.41, "stable_charges": [0, -1], "transition_levels": [{"charges": "0/-1", "above_valence_band_eV": 0.01, "below_conduction_band_eV": 0.4, "kind": "shallow acceptor"}], "formation_energy_with_fermi_level_at_valence_band_top_eV": {"0": -0.06, "-1": -0.05}, "formation_energy_with_fermi_level_in_mid_gap_eV": -0.25, "growth_for_these_energies": {"favours_the_defect": "most", "chemical_potentials_from_elements_at_0_K_eV": {"Li": -1.1, "Ca": -2.58}, "in_equilibrium_with": ["solid LiCu₂P₂ from the Materials Project", "solid Li₂CaCu₂P₂ from Alexandria"]}}, "structure": {"cell": {"a": 4.01, "c": 7.895}, "sites": [["Ca", "2a", 0, 0, 0], ["Cu", "2c", "1/3", "2/3", 0.25], ["P", "2d", "1/3", "2/3", 0.75]], "relaxed_in": "r²SCAN", "starting_structure": "a calculated one from the Materials Project"}, "ground_state": {"method": "r²SCAN", "program": "our DFT code", "energy_above_hull_meV_per_atom": 0, "magnetic_order": "none"}, "notes_on_the_results": {"notes": ["Aligned by the mean electrostatic potential, HSE06's valence-band top lies 0.32 eV below r²SCAN's, and its conduction-band bottom 0.12 eV above r²SCAN's, whose bands overlap by 0.03 eV with the supercell's settings. Since its bands meet or nearly do, r²SCAN's edges needn't be the same states as HSE06's, so whatever rests on them is rough. Unless it is said below, a deep level stays put while those edges move, so its depth changes by that edge's shift.", "The level (0/−1) is shallow: no deeper state of its hole was found by a search that began in PBEsol, and a hydrogen-like model with a calculated band mass of 0.23 free-electron masses binds it by roughly 0.011 eV.", "At a charge of −1, it has 6 Cu at 2.98 to 3.02 Å, 6 P at 3.04 to 3.08 Å and 8 Ca at 3.92 to 4.00 Å, where Ca had 6 Cu at 3.04 Å, 6 P at 3.04 Å and 8 Ca at 3.95 to 4.01 Å.", "When neutral it costs about nothing, so it mixes freely with the host.", "With so narrow a gap in r²SCAN the bands are far from parabolic, so the band mass is rough, and so is a shallow level's depth. Only the nearest neighbours are listed, so longer bonds may be left out.", "The remaining notes are on the crystal's structure and ground state.", "The ground state's bands, in r²SCAN, touch or overlap only slightly, and that functional can close a real gap."]}, "run_times": {"this_property": ["Our DFT code, r²SCAN single point (6 atoms, 108 k-points): 5 s on 4 vCPUs (AMD EPYC).", "Our DFT code, HSE06 single point with band energies (6 atoms, 196 k-points, bands at 2 k-points): 32 s on 16 vCPUs (AMD EPYC).", "Our DFT code, r²SCAN single point with band energies (6 atoms, 196 k-points, bands at 4 k-points): 7 s on 4 vCPUs (AMD EPYC).", "Our DFT code, r²SCAN DFPT permittivity and Born charges with their ground state (6 atoms, 108 k-points): 2.4 min on 4 vCPUs (AMD EPYC).", "Our DFT code, HSE06 DFPT permittivity and Born charges with their ground state (6 atoms, 108 k-points): 12 min on 16 vCPUs (AMD EPYC).", "Our DFT code, r²SCAN DFPT Γ-point phonons with their ground state (6 atoms, 108 k-points): 7.9 min on 4 vCPUs (AMD EPYC).", "pydefect, finite-size charge corrections, 5 runs: 2 to 3 s each on 4 vCPUs (AMD EPYC), summing to 13 s.", "Its runs, timed or not, include those on the perfect crystal, and any on an element, but not those behind its hull of competing phases."]}}